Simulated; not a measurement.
{"formula": "TaVO4", "space_group": "Cmmm", "property": "electronic permittivity and Born charges", "method": {"name": "HSE06 perturbation theory, with the ions held, on the structure from r²SCAN+U (U = 1 eV on V), in its magnetic order and averaged over that order's domains", "program": "dft", "known_error": "In our tests of HSE06 on 15 magnetic insulators, beside four in which it gave no value or didn't finish, the electronic permittivity was typically 6% from the measured one, and no crystal's mean error was much over 10%, except in two compounds of Eu, whose values were 20 and 51% too high."}, "notes": ["The indices and the reflectance, at normal incidence, hold well below the gap and above the vibrations, and the polarisability is by Clausius and Mossotti's relation. A single permittivity is a mean over directions, and the single index and the reflectance follow from the mean electronic permittivity. The principal indices are listed lowest first, and the birefringence is their spread.", "Tensors have x along a and y in the plane of a and b, and a Born tensor is that of the atom at its site's listed position, with a row for each direction of the field. An element's sites are numbered in the structure's order.", "The structure's stability wasn't tested in HSE06.", "The values leave out spin–orbit coupling.", "The remaining notes are on the crystal's structure and ground state.", "In our tests on oxides, the gap in r²SCAN with a U missed measured ones by 0.5 eV on average, and was about as often too wide as too narrow.", "r²SCAN+U can choose the wrong magnetic order, or give one to a crystal that really has none.", "With a U, an order of the d orbitals can distort a crystal far more than it really does."], "caution": "Some of these results are doubtful; see the notes after them.", "values": {"electronic_permittivity": 5.09, "refractive_index": 2.26, "principal_refractive_indices": [2.057, 2.341, 2.36], "birefringence": 0.303, "reflectance_below_the_gap": 0.149, "electronic_polarisability_Å3_per_formula_unit": 9.19, "electronic_permittivity_tensor": [[5.57, 0, 0], [0, 4.23, 0], [0, 0, 5.48]], "born_charges_e": [{"site": "Ta", "mean": 7.01, "tensor": [[7.96, 0, 0], [0, 4.86, 0], [0, 0, 8.2]]}, {"site": "V", "mean": 4.07, "tensor": [[3.99, 0, 0], [0, 4.08, 0], [0, 0, 4.15]]}, {"site": "O1", "mean": -2.76, "tensor": [[-4.67, 0, 0], [0, -1.11, 0], [0, 0, -2.52]]}, {"site": "O2", "mean": -2.77, "tensor": [[-1.3, 0, 0], [0, -3.36, 0], [0, 0, -3.66]]}]}, "structure": {"cell": {"a": 6.534, "b": 6.668, "c": 3.062}, "sites": [["Ta", "2a", 0, 0, 0], ["V", "2c", 0.5, 0, 0.5], ["O", "4g", 0.3003, 0, 0], ["O", "4j", 0, 0.193, 0.5]], "relaxed_in": "r²SCAN+U (U = 1 eV on V)", "starting_structure": "a calculated one from the Materials Project"}, "ground_state": {"method": "r²SCAN+U", "program": "dft", "energy_above_hull_meV_per_atom": 39, "magnetic_order": "antiferromagnetic"}, "notes_on_the_results": {"notes": ["Where the gap without exact exchange is narrow or closed, as it is here, HSE06's electronic permittivity can be far off.", "The remaining notes are on the crystal's structure and ground state.", "The crystal's relaxation began in space group C2/m with 24 atoms in the primitive cell, and ended within 0.03 Å of the higher symmetry of space group Cmmm.", "The crystal lies 39 meV per atom above another structure of this formula, one from the Materials Project in space group I4_1md."]}, "run_times": {"this_property": ["HSE06 single point (12 atoms, 60 k-points, spin-polarised): 11 min on 16 vCPUs (Intel Xeon).", "HSE06 DFPT permittivity and Born charges with their ground state (12 atoms, 60 k-points, further k-points of its own for the field's response, spin-polarised): 7.0 min on 32 vCPUs (Intel Xeon).", "Together these used 6.5 vCPU-hours."]}}